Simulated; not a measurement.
{"formula": "NaNpTaO6", "space_group": "P-31c", "property": "Bader charges", "method": {"name": "r²SCAN+U (U = 1 eV on Np), with Bader's analysis of the density", "program": "our DFT code", "known_error": "In our tests on over 100 crystals, our DFT code's and VASP's mean charges of an element differed by 0.01 e in the median, and by about 0.3 e at most, in perchlorates, where our DFT code's match a calculation with all the electrons."}, "notes": ["A Bader charge is not an oxidation state: in a salt it's usually smaller, and in an alloy it also counts how the atoms share the space.", "Our own script averages the atoms' charges, and gives any maximum of the density on a bond between two like atoms of a non-metal or metalloid to those atoms.", "The values leave out spin–orbit coupling.", "The remaining notes are on the crystal's structure and ground state.", "The ground state's moments on neptunium are the spins alone, without the orbital moments that spin–orbit coupling brings. The real moments on neptunium, and their order, may be quite different, or they may vanish.", "With spin–orbit coupling a gap in r²SCAN+U is usually too narrow, so it needn't be nearer the real one than the gap without.", "r²SCAN+U can choose the wrong magnetic order, or give one to a crystal that really has none."], "caution": "The crystal's structure or ground state is in some doubt; see the notes after the results.", "structure": {"cell": {"a": 5.492, "c": 9.864}, "sites": [["Na", "2b", 0, 0, 0], ["Np", "2c", "1/3", "2/3", 0.25], ["Ta", "2d", "2/3", "1/3", 0.25], ["O", "12i", 0.01, 0.3782, 0.6427]], "relaxed_in": "r²SCAN+U (U = 1 eV on Np)", "starting_structure": "a calculated one from the Alexandria database"}, "values": {"mean_charges_e": {"Na": 0.91, "Np": 2.83, "Ta": 2.96, "O": -1.12}, "mean_basin_volumes_Å3": {"Na": 9.1, "Np": 14.4, "Ta": 9.3, "O": 16.0}}, "ground_state": {"method": "r²SCAN+U", "program": "our DFT code", "energy_above_hull_meV_per_atom": 92, "magnetic_order": "ferromagnetic", "kind_of_order_is_decided_in_this_method": false}, "notes_on_the_results": {"notes": ["The remaining notes are on the crystal's structure and ground state.", "The magnetic order is undecided, since the lowest states are too close to rank with confidence.", "The gap depends on the order: in r²SCAN+U and on the same k-points, another state, with opposed spins and no net moment, has a gap that is 0.12 eV wider."]}, "run_times": {"this_property": ["Our DFT code, r²SCAN+U single point with Bader charges (18 atoms, 192 k-points, spin-polarised): 37 s on 16 vCPUs (Intel Xeon)."]}}